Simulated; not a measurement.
{"formula": "MgF2", "space_group": "P4_2/mnm", "property": "a dopant's or impurity's charge states, levels and formation energy", "of": {"defect": "Ce on Mg's site"}, "series": ["Guests on Mg's site in MgF2 (P4_2/mnm)", "Ce on Mg's site in different crystals"], "results": {"r²SCAN": {"method": {"name": "r²SCAN supercell at one k-point, searched from several starting structures in PBEsol, corrected for its size, and set against HSE06's band edges", "program": "VASP 6.6.1 for the supercells and the alignment of the band edges, and our DFT code for the host's permittivities, gap in HSE06 and competing phases, with our own scripts for the search, the relaxations and the size correction", "known_error": "Levels of a 4f shell weren't checked against measurement. In r²SCAN, Eu's lay 1.1 and 2.9 eV nearer the valence band, in two crystals, than an empirical model of spectra puts them. Formation energies were checked only for 8 interstitial 3d metals in Si, and were 0.43 eV (16%) from measured ones on average, and mostly too low.", "formation_energies": "They are VASP's, and aren't shifted to our DFT code's, since no repeat in that code gave one. Only one of the host's elements is set by our DFT code's formation energy of the host. VASP's PAW files here are lighter, and on 247 binary compounds such files' formation energies differed from our DFT code's by 2% on average, but by up to 0.6 eV an ion in oxides."}, "values": {"stable_charges": null, "transition_levels": null, "formation_energy_with_fermi_level_at_valence_band_top_eV": null, "formation_energy_with_fermi_level_in_mid_gap_eV": null}}, "HSE06": {"method": {"name": "HSE06 supercell at one k-point, with the atoms relaxed from where r²SCAN left them after a search in PBEsol, and corrected for its size", "program": "Our DFT code, after the semilocal runs in VASP 6.6.1, with our own scripts for the search, the relaxations and the size correction", "known_error": "Levels of a 4f shell weren't checked against measurement. In r²SCAN, Eu's lay 1.1 and 2.9 eV nearer the valence band, in two crystals, than an empirical model of spectra puts them."}, "values": {"stable_charges": null, "transition_levels": null}}, "DD-RSH-CAM": {"method": {"name": "DD-RSH-CAM supercell at one k-point, with the atoms relaxed from where r²SCAN left them after a search in PBEsol, and corrected for its size", "program": "Our DFT code, after the semilocal runs in VASP 6.6.1, with our own scripts for the search, the relaxations and the size correction", "known_error": "Levels of a 4f shell weren't checked against measurement. In r²SCAN, Eu's lay 1.1 and 2.9 eV nearer the valence band, in two crystals, than an empirical model of spectra puts them."}, "values": {"stable_charges": null, "transition_levels": null}}}, "explaining_quantities": {"about": "These are for the first supercell, and the charges that came out stable, except those whose energy is only an estimate. Each functional relaxes from the last one's structure, and stops once it's predicted to gain under 8 meV more (16 in r²SCAN, after its first step), so distances may be a few hundredths of an Å off its own minimum, or still the last one's. One k-point can split bonds that should be equal, by as much as 6% for a soft centre in a narrow gap, and so a splitting of that size doesn't show a real distortion. A guest's move off its site may be false too. Orbitals are Kohn–Sham ones at the supercell's one k-point, which misses the band edges, and count from that functional's own valence-band top with no correction for the cell's charge, so they aren't transition levels. The nearest atoms needn't all be bonded.", "host_band_edges_on_r²SCAN's_structure_with_the_mean_potentials_aligned": {"r²SCAN": {"valence_band_top_eV": 0.0, "conduction_band_bottom_eV": 8.05}, "HSE06": {"valence_band_top_eV": -1.13, "conduction_band_bottom_eV": 8.34}}, "r²SCAN": {"moments_and_shares": "within VASP's atomic spheres", "nearest_atoms_of_the_replaced_atom_Å": {"F": [1.98, 1.98, 1.99, 1.99, 1.99, 1.99]}, "by_charge": {"+2": {"is_settled": false, "nearest_atoms_Å": {"F": [2.14, 2.15, 2.15, 2.16, 2.19, 2.2]}, "guest_off_its_site_Å": 0.23, "largest_move_of_a_host_atom_Å": 0.31, "the_cell's_moment_μB": 0, "highest_filled_orbital": {"eV": -0.2, "percent_on_the_guest": 0}, "lowest_empty_orbital": {"eV": 1.31, "percent_on_the_guest": 99}}, "+1": {"is_settled": false, "nearest_atoms_Å": {"F": [2.23, 2.23, 2.27, 2.27, 2.28, 2.28]}, "guest_off_its_site_Å": 0.03, "largest_move_of_a_host_atom_Å": 0.32, "the_cell's_moment_μB": 1, "moment_on_the_guest_μB": 0.98, "highest_filled_orbital": {"eV": 4.62, "percent_on_the_guest": 100}, "lowest_empty_orbital": {"eV": 5.96, "percent_on_the_guest": 98}}, "0": {"is_settled": false, "nearest_atoms_Å": {"F": [2.26, 2.3, 2.34, 2.34, 2.4, 2.4]}, "guest_off_its_site_Å": 0.05, "largest_move_of_a_host_atom_Å": 0.41, "the_cell's_moment_μB": 2, "moment_on_the_guest_μB": 1.51, "highest_filled_orbital": {"eV": 8.17, "percent_on_the_guest": 85}, "lowest_empty_orbital": {"eV": 8.5, "percent_on_the_guest": 86}}}}, "HSE06": {"moments_and_shares": "Hirshfeld's and Voronoi's, in our DFT code", "nearest_atoms_of_the_replaced_atom_Å": {"F": [1.98, 1.98, 1.99, 1.99, 1.99, 1.99]}, "by_charge": {"+2": {"is_settled": false, "nearest_atoms_Å": {"F": [2.12, 2.13, 2.13, 2.14, 2.17, 2.18]}, "guest_off_its_site_Å": 0.24, "largest_move_of_a_host_atom_Å": 0.3, "the_cell's_moment_μB": 0, "highest_filled_orbital": {"eV": -0.2, "percent_on_the_guest": 0}, "lowest_empty_orbital": {"eV": 3.81, "percent_on_the_guest": 97}}, "+1": {"is_settled": false, "nearest_atoms_Å": {"F": [2.22, 2.23, 2.26, 2.26, 2.27, 2.27]}, "guest_off_its_site_Å": 0.04, "largest_move_of_a_host_atom_Å": 0.31, "the_cell's_moment_μB": 1, "moment_on_the_guest_μB": 1.0, "highest_filled_orbital": {"eV": 3.92, "percent_on_the_guest": 97}, "lowest_empty_orbital": {"eV": 9.01, "percent_on_the_guest": 94}}, "0": {"is_settled": false, "nearest_atoms_Å": {"F": [2.26, 2.26, 2.36, 2.36, 2.37, 2.37]}, "guest_off_its_site_Å": 0.0, "largest_move_of_a_host_atom_Å": 0.41, "the_cell's_moment_μB": 2, "moment_on_the_guest_μB": 1.61, "highest_filled_orbital": {"eV": 8.66, "percent_on_the_guest": 50}, "lowest_empty_orbital": {"eV": 10.09, "percent_on_the_guest": 3}}}}, "DD-RSH-CAM": {"moments_and_shares": "Hirshfeld's and Voronoi's, in our DFT code", "nearest_atoms_of_the_replaced_atom_Å": {"F": [1.99, 1.99, 1.99, 1.99, 1.99, 1.99]}, "by_charge": {"+2": {"is_settled": false, "nearest_atoms_Å": {"F": [2.11, 2.12, 2.13, 2.13, 2.16, 2.17]}, "guest_off_its_site_Å": 0.27, "largest_move_of_a_host_atom_Å": 0.3, "the_cell's_moment_μB": 0, "highest_filled_orbital": {"eV": -0.21, "percent_on_the_guest": 0}, "lowest_empty_orbital": {"eV": 10.63, "percent_on_the_guest": 96}}, "+1": {"is_settled": false, "nearest_atoms_Å": {"F": [2.24, 2.25, 2.26, 2.27, 2.28, 2.28]}, "guest_off_its_site_Å": 0.04, "largest_move_of_a_host_atom_Å": 0.32, "the_cell's_moment_μB": 1, "moment_on_the_guest_μB": 0.99, "highest_filled_orbital": {"eV": 2.75, "percent_on_the_guest": 96}, "lowest_empty_orbital": {"eV": 14.3, "percent_on_the_guest": 44}}, "0": {"is_settled": false, "nearest_atoms_Å": {"F": [2.28, 2.28, 2.38, 2.38, 2.38, 2.39]}, "guest_off_its_site_Å": 0.0, "largest_move_of_a_host_atom_Å": 0.42, "the_cell's_moment_μB": 2, "moment_on_the_guest_μB": 1.67, "highest_filled_orbital": {"eV": 10.45, "percent_on_the_guest": 57}, "lowest_empty_orbital": {"eV": 14.83, "percent_on_the_guest": 3}}, "-1": {"is_settled": false, "nearest_atoms_Å": {"F": [2.25, 2.28, 2.28, 2.35, 2.41, 2.42]}, "guest_off_its_site_Å": 0.38, "largest_move_of_a_host_atom_Å": 0.99, "the_cell's_moment_μB": 1, "moment_on_the_guest_μB": 1.01, "highest_filled_orbital": {"eV": 10.05}, "lowest_empty_orbital": {"eV": 14.95, "percent_on_the_guest": 12}}, "-2": {"is_settled": false, "nearest_atoms_Å": {"F": [2.28, 2.34, 2.36, 2.44, 2.46, 2.46]}, "guest_off_its_site_Å": 0.41, "largest_move_of_a_host_atom_Å": 1.09, "the_cell's_moment_μB": 2, "moment_on_the_guest_μB": 1.56, "highest_filled_orbital": {"eV": 10.51, "percent_on_the_guest": 43}, "lowest_empty_orbital": {"eV": 15.01, "percent_on_the_guest": 7}}}}}, "structure": {"host": {"relaxed_in": "r²SCAN", "relaxed_by": "our DFT code", "cell": {"a": 4.619, "c": 3.045}, "sites": [["Mg", "2a", 0, 0, 0], ["F", "4f", 0.303, 0.303, 0]], "starting_structure": "a measured one from the Crystallography Open Database"}, "defect_in_r²SCAN": {"supercell_vectors_Å": [[9.239, 0.0, -3.045], [0.0, 4.619, -9.134], [4.619, 9.239, 0.0]], "the_16_nearest_atoms_from_the_guest_by_charge_Å": {"+2, not settled": [["F", 1.35, 1.66, 0.0], ["F", -1.7, -1.31, 0.01], ["F", 0.8, -0.82, 1.82], ["F", 0.81, -0.81, -1.83], ["F", -1.06, 1.05, 1.61], ["F", -1.06, 1.05, -1.61], ["F", 1.11, -2.82, -0.01], ["F", 2.84, -1.08, -0.01], ["Mg", -0.19, 0.19, 3.26], ["Mg", -0.19, 0.19, -3.26], ["Mg", 2.26, -2.22, 1.58], ["Mg", 2.25, -2.23, -1.59], ["F", 1.24, 1.56, -3.01], ["F", 1.23, 1.57, 3.01], ["F", -1.58, -1.22, -3.01], ["F", -1.53, 3.28, 0.01]], "+1, not settled": [["F", 1.63, 1.53, 0.0], ["F", -1.57, -1.59, 0.0], ["F", -0.97, 0.94, 1.82], ["F", -0.96, 0.94, -1.83], ["F", 1.0, -0.99, -1.8], ["F", 0.99, -0.99, 1.8], ["Mg", 0.03, -0.03, -3.24], ["Mg", 0.02, -0.03, 3.23], ["F", -1.31, 3.03, 0.0], ["F", -3.09, 1.28, 0.01], ["F", 1.36, -3.1, 0.0], ["F", 3.15, -1.35, -0.01], ["F", 1.46, 1.37, -3.02], ["F", 1.43, 1.38, 3.03], ["F", -1.41, -1.43, 3.02], ["F", -1.39, -1.44, -3.03]], "0, not settled": [["F", 1.64, 1.55, 0.04], ["F", -1.66, -1.59, 0.05], ["F", 1.0, -1.0, -1.86], ["F", -1.02, 0.96, -1.87], ["F", -1.02, 0.95, 1.95], ["F", 0.98, -0.99, 1.96], ["Mg", 0.0, -0.02, -3.2], ["Mg", -0.02, -0.02, 3.27], ["F", -1.41, 3.14, 0.04], ["F", -3.19, 1.33, 0.04], ["F", 3.17, -1.37, 0.04], ["F", 1.39, -3.18, 0.03], ["F", 1.43, 1.39, -2.99], ["F", -1.43, -1.44, -2.99], ["Mg", -2.39, 2.31, -1.51], ["Mg", 2.34, -2.33, 1.6]]}}}, "notes": {"on all the methods": ["Charges from +2 to −2 were calculated, in a supercell of 78 atoms whose images lie 9.7 Å apart. There, at one mean-value k-point, away from Γ, VASP relaxed 27 defect structures with PBEsol, and then, with r²SCAN, the best at each charge that the defect held. A relaxation stops, often at its first step in the second functional, once it is predicted to gain under 4 meV more in the first or 8 meV in the second (16 after its first step), and that gain is counted. One that runs out of steps may have up to 50 meV left. The size correction (after Kumagai and Oba) uses a static permittivity of 4.6 to 5.4 by axis.", "Only the nearest neighbours are listed, so longer bonds may be left out.", "Every value leaves out spin–orbit coupling, which in r²SCAN hardly changes the host's gap.", "The host was relaxed with its symmetry kept. On a coarser k-mesh that both codes took, VASP's gap with the supercell's PAW files differs from our DFT code's in HSE06 by −0.035 eV (−0.4%), and in DD-RSH-CAM by −0.087 eV (−0.6%). The conduction-band bottom is set by our DFT code's gap, so depths below it from VASP's cells would change by as much against VASP's own.", "DD-RSH-CAM's share of exact exchange comes from the electronic permittivity in r²SCAN, and wasn't made self-consistent. Fitted to the screening in the random-phase approximation on r²SCAN's bands, its inverse range is 1.53 Å⁻¹.", "The search can miss a lower structure. In the quickest 59 settled defects of a random sample, twelve further random starting structures at each charge that they held lowered the least energy at some Fermi level by over 0.1 eV in 8, in r²SCAN's first supercell, and by up to 1.3 eV (26% of that gap). This record's search had no such random structures.", "To scale any error here, 0.1 eV is 1.1% of this crystal's gap in HSE06. The tests and other runs of ours that the methods' notes cite mostly used earlier builds of the programs."], "on r²SCAN": ["The band edges are HSE06's, by our DFT code, 9.5 eV apart, with the top placed by VASP. Aligned by the mean electrostatic potential, HSE06's valence-band top lies 1.13 eV below r²SCAN's, and its conduction-band bottom 0.29 eV above r²SCAN's, whose gap is 8.05 eV with the supercell's settings. Unless it is said below, a deep level stays put while those edges move, so its depth changes by that edge's shift.", "The defect's levels aren't settled, since at a charge of 0 a run didn't finish or didn't settle.", "The study goes on without counting those runs of the defect, so none of the numbers below is settled. As the Fermi level rises through the gap, the defect's charge goes from +2 to +1, then 0. (+2/+1) lies 2.73 eV above the valence-band top and 6.74 eV below the conduction-band bottom. (+1/0) lies 8.55 eV above the valence-band top and 0.92 eV below the conduction-band bottom.", "At a charge of +2, it has 6 F at 2.14 to 2.20 Å, where Mg had 6 F at 1.99 Å. At a charge of +1, with one unpaired electron and 97% of the atoms' spin on one Ce, it has 6 F at 2.23 to 2.28 Å, where Mg had 6 F at 1.99 Å. At a charge of 0, with two unpaired electrons and 94% of the atoms' spin on one Ce, it has 6 F at 2.26 to 2.40 Å, where Mg had 6 F at 1.99 Å.", "Formation energy, not settled: −0.86 eV with the Fermi level in mid-gap (−8.32 eV at the valence-band top and 2.96 eV at the conduction-band bottom), with chemical potentials of zero.", "At a charge of +2 the defect can capture an electron from the conduction-band bottom, which frees 6.74 eV. Its luminescence isn't settled, since its levels aren't, so these numbers are only for information. The atoms then move, by 3.8 amu^½ Å in mass-weighted distance, and give 1.49 eV to phonons, so the emission peaks at 5.25 eV. Of that relaxation, 0.65 eV is the correction for the cell's size, mostly for the ions' polarisation beyond it. The motion and its forces are only those within the cell. By the forces that set off that motion, the phonons' mean energy is 69 meV, and so the Huang–Rhys factor is 22. That makes the band 0.76 eV wide at half its height in the cold, and 0.81 eV at 300 K. The two states' parabolas cross 4.6 eV up, which is the classical barrier to capture without light. Any error in HSE06's gap passes into these energies.", "At a charge of 0 at least one starting structure didn't settle, or moved atoms too far out for this cell, and is left out. Where Ce has a partly filled d or f shell, its levels are less sure, since r²SCAN misplaces such a shell. Spin–orbit coupling is left out, though it is strong in the f shell of Ce.", "The formation energies count from the elements at 0 K, and not from a real growth, since a compound that limits that is held out so that predictions can be checked on it. So they don't tell how readily the defect forms, and may be below zero."], "on HSE06": ["The defect's levels aren't settled, since at a charge of 0 a run didn't finish or didn't settle. The study goes on without counting those runs of the defect, so none of the numbers below is settled.", "Our DFT code then relaxed the perfect cell and six of the defect's structures in HSE06, on the same lattice. The perfect cell's atoms hardly moved. The valence-band top and the gap of 9.47 eV are HSE06's by our DFT code for the crystal's own cell, whose atoms were relaxed likewise, but on a k-mesh and with its symmetry kept. That hardly changed the gap.", "At each structure's end our DFT code searched for a lower electronic state, with the net spin free. The atoms were held in that search, so it can miss a state that is lower only once they have moved. For the states that count it found none more than 0.03 eV lower.", "As the Fermi level rises through the gap, the defect's charge goes from +2 to +1, then 0. (+2/+1) lies 2.55 eV above the valence-band top and 6.91 eV below the conduction-band bottom. (+1/0) lies 8.79 eV above the valence-band top and 0.68 eV below the conduction-band bottom.", "Counting from the valence-band top, the study from r²SCAN's energies, in the same gap, has (+2/+1) at 2.73 eV; (+1/0) at 8.55 eV.", "At a charge of +2, it has 6 F at 2.12 to 2.18 Å, where Mg had 6 F at 1.99 Å. At a charge of +1, with one unpaired electron and 99% of the atoms' spin on one Ce, it has 6 F at 2.22 to 2.27 Å, where Mg had 6 F at 1.99 Å. At a charge of 0, with two unpaired electrons and 80% of the atoms' spin on one Ce, it has 6 F at 2.26 to 2.37 Å, where Mg had 6 F at 1.99 Å.", "The defect's own relaxation in HSE06 gained 0.03 eV at +2, 0.00 eV at +1, 0.03 eV at 0, 0.07 eV at −1 and 0.04 eV at −2.", "At a charge of +2 the defect can capture an electron from the conduction-band bottom, which frees 6.91 eV. Its luminescence isn't settled, since its levels aren't, so these numbers are only for information. The atoms then move, by 4.0 amu^½ Å in mass-weighted distance, and give 1.70 eV to phonons, so the emission peaks at 5.22 eV. Of that relaxation, 0.65 eV is the correction for the cell's size, mostly for the ions' polarisation beyond it. The motion and its forces are only those within the cell. By the forces that set off that motion, the phonons' mean energy is 70 meV, and so the Huang–Rhys factor is 24. That makes the band 0.81 eV wide at half its height in the cold, and 0.87 eV at 300 K. The two states' parabolas cross 4.0 eV up, which is the classical barrier to capture without light. Any error in HSE06's gap passes into these energies.", "At a charge of 0 at least one starting structure didn't settle, or moved atoms too far out for this cell, and is left out. Where Ce has a partly filled d or f shell, its levels are less sure, since its starting structures and spins come from semilocal functionals, and a hybrid too can misplace such a shell. Spin–orbit coupling is left out, though it is strong in the f shell of Ce."], "on DD-RSH-CAM": ["The defect's levels aren't settled, since at a charge of 0 a run didn't finish or didn't settle. The study goes on without counting those runs of the defect, so none of the numbers below is settled.", "Our DFT code then relaxed the perfect cell and six of the defect's structures in DD-RSH-CAM, on the same lattice. The perfect cell's atoms moved by up to 0.01 Å, which gained 0.03 eV, and the defect's structures were given the same moves beforehand. The valence-band top and the gap of 14.21 eV are DD-RSH-CAM's by our DFT code for the crystal's own cell, whose atoms were relaxed likewise, but on a k-mesh and with its symmetry kept. That widened the gap by 0.01 eV. DD-RSH-CAM's share of exact exchange falls from 100% at short range to 51% at long range, which is the inverse of the crystal's electronic permittivity, and is half way between at 0.3 Å.", "At each structure's end our DFT code searched for a lower electronic state, with the net spin free. The atoms were held in that search, so it can miss a state that is lower only once they have moved. For the states that count it found none more than 0.03 eV lower.", "As the Fermi level rises through the gap, the defect's charge goes from +2 to +1, then 0, then −1, then −2. (+2/+1) lies 5.56 eV above the valence-band top and 8.66 eV below the conduction-band bottom. (+1/0) lies 12.04 eV above the valence-band top and 2.17 eV below the conduction-band bottom. (0/−1) lies 13.32 eV above the valence-band top and 0.89 eV below the conduction-band bottom. (−1/−2) lies 13.73 eV above the valence-band top and 0.48 eV below the conduction-band bottom.", "Counting from the valence-band top, the study from r²SCAN's energies, in HSE06's gap of 9.5 eV, has (+2/+1) at 2.73 eV; (+1/0) at 8.55 eV. That puts (+2/+1) 6.74 eV and (+1/0) 0.92 eV below HSE06's conduction-band bottom.", "At a charge of +2, it has 6 F at 2.11 to 2.17 Å, where Mg had 6 F at 1.99 Å, and lies 0.3 Å off the site. At a charge of +1, with one unpaired electron and 100% of the atoms' spin on one Ce, it has 6 F at 2.24 to 2.28 Å, where Mg had 6 F at 1.99 Å. At a charge of 0, with two unpaired electrons and 84% of the atoms' spin on one Ce, it has 6 F at 2.28 to 2.39 Å, where Mg had 6 F at 1.99 Å. At a charge of −1, with one unpaired electron and 98% of the atoms' spin on one Ce, it has 6 F at 2.25 to 2.42 Å, where Mg had 6 F at 1.99 Å, and lies 0.4 Å off the site, and one F atom has moved 1.0 Å away from the defect's site. At a charge of −2, with two unpaired electrons and 76% of the atoms' spin on one Ce, it has 6 F at 2.28 to 2.46 Å, where Mg had 6 F at 1.99 Å, and lies 0.4 Å off the site, and one F atom has moved 1.1 Å away from the defect's site.", "The defect's own relaxation in DD-RSH-CAM gained 0.07 eV at +2, 0.01 eV at +1, 0.06 eV at 0, 0.07 eV at −1 and 0.10 eV at −2.", "At a charge of +2 the defect can capture an electron from the conduction-band bottom, which frees 8.66 eV. Its luminescence isn't settled, since its levels aren't, so these numbers are only for information. The atoms then move, by 4.5 amu^½ Å in mass-weighted distance, and give 1.99 eV to phonons, so the emission peaks at 6.66 eV. Of that relaxation, 0.69 eV is the correction for the cell's size, mostly for the ions' polarisation beyond it. The motion and its forces are only those within the cell. By the forces that set off that motion, the phonons' mean energy is 71 meV, and so the Huang–Rhys factor is 28. That makes the band 0.88 eV wide at half its height in the cold, and 0.94 eV at 300 K. The two states' parabolas cross 5.6 eV up, which is the classical barrier to capture without light. Any error in DD-RSH-CAM's gap passes into these energies.", "At a charge of 0 at least one starting structure didn't settle, or moved atoms too far out for this cell, and is left out. Where Ce has a partly filled d or f shell, its levels are less sure, since its starting structures and spins come from semilocal functionals, and a hybrid too can misplace such a shell. Spin–orbit coupling is left out, though it is strong in the f shell of Ce."]}, "run_times": ["HSE06 single point, with a search for lower states, in our DFT code, 2 runs (78 atoms): 225 to 720 s each on 8 vCPUs (AMD EPYC, Intel Xeon).", "HSE06 relaxation, with a search for lower states, in our DFT code, 7 runs (78 atoms): 119 to 3,935 s each on 8 vCPUs (AMD EPYC, Intel Xeon).", "HSE06 band edges of the host in our DFT code (6 atoms): 5 s on 16 vCPUs (AMD EPYC).", "HSE06 relaxation of the host's own cell in our DFT code (6 atoms): 10 s on 8 vCPUs (AMD EPYC).", "HSE06 band edges of the host in our DFT code (6 atoms): 11 s on 8 vCPUs (AMD EPYC).", "DD-RSH-CAM single point, with a search for lower states, in our DFT code, 2 runs (78 atoms): 546 to 2,718 s each on 8 vCPUs (AMD EPYC, Intel Xeon).", "DD-RSH-CAM relaxation, with a search for lower states, in our DFT code, 7 runs (78 atoms): 270 to 12,789 s each on 8 vCPUs (AMD EPYC, Intel Xeon).", "DD-RSH-CAM band edges of the host in our DFT code (6 atoms): 10 s on 16 vCPUs (AMD EPYC).", "DD-RSH-CAM relaxation of the host's own cell in our DFT code (6 atoms): 80 s on 8 vCPUs (Intel Xeon).", "DD-RSH-CAM band edges of the host in our DFT code (6 atoms): 14 s on 8 vCPUs (AMD EPYC)."]}